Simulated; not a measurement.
{"formula": "MgNiAu6", "space_group": "P4/mmm", "property": "plasma frequency and Fermi velocity", "method": {"name": "r²SCAN", "program": "The DFT code and BoltzTraP2 26.3.1", "known_error": "In our tests on 28 metals, its plasma frequencies missed the measured ones by 13% in the median and were mostly too high, most of all in the magnets Fe and FeSn, at 1.7 and 2.6 times the measured."}, "notes": ["BoltzTraP2 interpolated the bands from 2496 irreducible k-points. The sums over the Fermi surface are at 300 K, without spin–orbit coupling. The plasma frequency is Drude's, unscreened. All electrons are taken to have one mean free path λ, which isn't calculated. Correlations that make electrons heavier are left out.", "These are the figures of the magnetic order that is given, and can change much with that order."], "caution": "The crystal's structure or ground state is in some doubt; see the notes after the results.", "structure": {"cell": {"a": 5.729, "c": 4.025}, "sites": [["Mg", "1a", 0, 0, 0], ["Ni", "1c", 0.5, 0.5, 0], ["Au", "2f", 0, 0.5, 0], ["Au", "4k", 0.2541, 0.2541, 0.5]], "relaxed_in": "r²SCAN", "starting_structure": "a calculated one from the Alexandria database"}, "values": {"plasma_frequency_eV": 5.88, "rms_fermi_velocity_1e5_m_per_s": 7.88, "resistivity_times_mean_free_path_1e-16_ohm_m2": 12.0, "lowest_plasma_frequency_eV": 5.65, "highest_plasma_frequency_eV": 6.3, "resistivity_times_mean_free_path_along_best_axis_1e-16_ohm_m2": 10.6, "resistivity_times_mean_free_path_along_worst_axis_1e-16_ohm_m2": 12.8, "spin_polarisation_of_current_percent": 21}, "ground_state": {"method": "r²SCAN", "program": "dft", "energy_above_hull_meV_per_atom": 68, "magnetic_order": "ferromagnetic", "kind_of_order_is_decided_in_this_method": false}, "notes_on_the_results": {"notes": ["The plasma frequency is 5.65 eV in the ab plane and 6.30 along c, with a root mean square of 5.88.", "The resistivity times λ is 12.8 × 10⁻¹⁶ Ω m² in the ab plane and 10.6 along c, with a harmonic mean of 12.0.", "The mean plasma frequency is 4.57 eV for the majority spin and 3.69 eV for the minority spin, which add in squares. In these sums the two spins have 0.17 and 0.18 states per eV and atom, with root-mean-square velocities of 8.90 and 6.83 × 10⁵ m/s. With one relaxation time, the current's spin polarisation is 21%, in favour of the majority spin.", "The remaining notes are on the crystal's structure and ground state.", "The magnetic order is undecided, since the lowest states are too close to rank with confidence. DFT often gives a metal weak moments that the real one lacks, so this one's may not be real."]}, "run_times": {"this_property": ["r²SCAN single point with band energies, 13 runs (8 atoms, 720 k-points, spin-polarised): from 12 s (bands at 69 k-points) to 55 s (bands at 320 k-points) on 16 vCPUs, summing to 5.5 min.", "BoltzTraP2, band interpolation and Boltzmann transport, 5 runs (8 atoms): from 27 s (17 bands, 164 irreducible k-points) to 82 s (17 bands, 2,496 irreducible k-points) on 4 vCPUs (AMD EPYC), summing to 3.5 min.", "Together these used 1.7 vCPU-hours."]}}